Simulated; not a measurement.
{"formula": "BaSnSi3O9", "space_group": "P-6c2", "property": "barrier to an ion's migration", "of": {"ion": "Ba", "charge": 2, "mechanism": "interstitial", "path": "the easiest"}, "method": {"name": "r²SCAN in a supercell, on paths from nudged elastic bands in the learned potential PET-MAD", "program": "The DFT code, with UPET 0.3.1 and ASE 3.30 for the paths", "known_error": "For insulators' own interstitials we have compared only four barriers with measurements, and plain r²SCAN was 0.2 to 0.4 eV too low for F in three fluorites, and 0.06 for Ag in AgBr; the highest of those barriers is about 1.0 eV."}, "notes": ["The barrier is the least energy, above the lowest form of one isolated interstitial, at which the hops that were found join into an endless path. The energy to make the interstitial, its binding to other defects, and zero-point motion are left out.", "The supercell has 84 atoms and repeats every 9.9 Å, with the crystal's lattice held. The interstitial is made by adding Ba²⁺, against a uniform background charge, so no polaron goes with it.", "The potential's own figures and the hops' lengths come from structures that the learned potential PET-MAD relaxed and DFT didn't. The potential was trained on r²SCAN, and has no notion of charge.", "Within one search, any second potential only recalculates the energies, with no atom moved, and its figures aren't given here.", "The search follows a limited number of forms and hops, and can miss a lower path.", "Fixed settings of the search for hops, unless a run says otherwise: BFGS relaxes the defect's forms to 0.015 eV/Å or for 150 steps, whichever comes first. Each hop is first relaxed halfway along, in up to 5 of the roomiest ways past the atoms in between. Only hops that may bear on a barrier, and a few more, get a band, by one of those ways. Another way gets one only if its middle lies below that band's top, so a lower way can be missed. A band starts with 5 to 9 images between its ends, and has springs of 1 eV/Å² and the improved tangent. FIRE moves it to 0.3 eV/Å or for 25 steps, and then, with its top image climbing and looser limits for the others, to 0.04 eV/Å or for 80 steps. A band that passes a resting place is split there. A top image that hasn't settled is then moved on its own, by BFGS. A hop is given up if its ends relax to other places, if over 0.12 eV/Å is left on its top image, or if an atom jumps over 2.2 Å between images. In a larger cell BFGS relaxes each form and saddle to 0.01 eV/Å or for 110 steps, with a saddle kept from moving along its unstable mode, or along its band if none is found. It counts as lost there if its fastest atom's distance to one of its 4 nearest neighbours changes by over 0.3 Å. Any band still running 120 minutes into the search is stopped, and so is any relaxation at 180 minutes.", "Fixed settings of the denser bands in PET-MAD: up to 12 hops that still have no saddle, and may decide the easiest path or the barrier that was asked for, get such bands from two starts, and keep the lower. Those have 7 to 35 images between their ends, whatever number the run has set, and springs of 5 eV/Å². FIRE moves them whole for up to 250 steps, and only then do their top images climb, by BFGS. They are given up 220 minutes into the search, and in this potential the search's other two limits on time are 180 minutes longer than usual.", "Fixed settings of DFT's correction of a hop: it takes up to 10 quasi-Newton steps, which start from the potential's force constants and move no atom over 0.2 Å. They end once the next is predicted to change the energy by under 0.02 eV, or 0.06 after the last that is allowed, and that change is added. A saddle whose first forces reach 0.15 eV/Å (rms) is also tested by a step off it, if any step is left.", "The values leave out spin–orbit coupling.", "The remaining notes are on the crystal's structure and ground state.", "The gap in r²SCAN is typically 20 to 30% too narrow, by our tests."], "caution": "Some of these results are doubtful; see the notes after them.", "structure": {"cell": {"a": 6.753, "c": 9.888}, "sites": [["Ba", "2a", 0, 0, 0], ["Sn", "2c", "1/3", "2/3", 0], ["Si", "6k", 0.4479, 0.0503, 0.25], ["O", "6k", 0.4173, 0.2774, 0.25], ["O", "12l", 0.0873, 0.41, 0.1144]], "relaxed_in": "r²SCAN", "starting_structure": "a measured one from the Crystallography Open Database"}, "values": {"barrier_eV": 2.81, "path_crosses_the_crystal": "along c", "hops_calculated_in_DFT": [{"between": "form B and form B", "atoms_move_by_Å": [2.44, 2.44], "saddle_above_the_lowest_form_eV": 2.81}, {"between": "form A and form A", "atoms_move_by_Å": [3.9, 3.9], "saddle_above_the_lowest_form_eV": 3.0}], "energy_above_the_lowest_form_eV": {"form A": 0.0, "form B": 2.6}, "neighbours_of_the_ion_that_moves_farthest": {"at_the_limiting_saddle": "6 O at 2.63 to 2.70 Å and 3 Si at 3.12 Å", "nearest_other_atom_there": "Ba at 3.18 Å", "nearest_O_there_had_they_not_moved": "2.56 to 2.64 Å"}, "by_the_learned_potential_alone": {"barrier_without_size_correction_eV": null, "energies_along_the_limiting_hop_without_size_correction_eV": [2.39, 2.45, 2.57, 2.64, 2.57, 2.44, 2.39], "limiting_hop_bows_by_Å": 0.0}}, "ground_state": {"method": "r²SCAN", "program": "dft", "energy_above_hull_meV_per_atom": 0, "magnetic_order": "none"}, "notes_on_the_results": {"notes": ["As the potential relaxes it in this supercell, without DFT, the interstitial can rest in several forms. Form A is at (0.67, 0.33, 0.00), with 12 O at 2.73 to 3.01 Å and 6 Si at 3.14 Å. Form B, which is 2.38 eV higher, is at (0.00, 0.00, 0.25), with 9 O at 2.61 to 2.83 Å, 3 Si at 3.00 Å and 2 Ba at 3.19 Å.", "The search found no way from form A onto the endless path that is as low as the path itself, whose forms lie about 2.6 eV or more above that one. That difference is part of the barrier, which therefore suits interstitials that have had time to settle among their forms. One that is already on the path moves more easily. For the lowest interstitial, the other form and the other saddle, DFT's energy is that of a structure which the potential relaxed and DFT didn't, since DFT's forces on it were already small.", "The barrier isn't corrected for the strain between the defect and its periodic copies, which is often worth 0.1 eV. The potential's correction, from a cell of 252 atoms (15.3 Å), wasn't applied, since its energies shift there against each other by up to 0.68 eV, which is more than strain would explain, so the cell's size may matter more than usual. With the larger cell's energies, the potential's own barrier would go from 2.64 to 2.02 eV. No elastic band was run there, and its forms and saddles were only relaxed again, so one of them may have turned into another. By a sum over point charges, the charge's interaction with its copies makes the barrier too high by about 0.8 eV divided by the static permittivity, which wasn't calculated.", "On the potential's interstitial and saddle, r²SCAN found forces of 0.10 eV/Å (rms). Relaxing the saddle in r²SCAN moved atoms by up to 0.05 Å. That took 1 step for the saddle.", "Of 5 candidate hops, the potential has a finished band for 4. The search dropped 1 of the 5 beforehand, for lying over about 5 eV halfway or for sliding to another resting place. With no correction for the cell's size, it has the limiting hop's top at 2.64 eV. The lowest hop that this calculation left to the potential is one from form A to form B, in which 2 atoms move together, by 3.90 and 2.44 Å, with its top at 3.59 eV.", "Joining hops into one network in all three directions takes 3.65 eV, by a calculation that rests partly on structures which only the potential relaxed.", "The potential's own barrier has no value, since the interstitial's forms shift against each other by 0.53 eV between supercells of 84 and 252 atoms. Taken as they stand, its energies give 2.64 eV in this supercell."]}, "run_times": {"this_property": ["The learned potential PET-MAD, relaxations and nudged elastic bands for an interstitial's hops, then single points of the smaller cell in PET-OMat (85 atoms, at least 4 paths, minima and saddles relaxed again with 253 atoms): 30 min on 16 vCPUs (AMD EPYC).", "The learned potential PET-MAD, finite-difference Hessian to precondition DFT's steps, 4 runs (85 atoms): 1.7 to 1.9 min each on 4 vCPUs (AMD EPYC), summing to 7.0 min.", "r²SCAN single point, 5 runs (85 atoms, 1 k-point, charged cell): 25 to 30 s each on 4 vCPUs (AMD EPYC), summing to 2.3 min.", "Together these used 8.6 vCPU-hours."]}}